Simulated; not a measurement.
{"formula": "Tm", "space_group": "P6_3/mmc", "property": "the elastic constants, and the bulk, shear and Young's moduli", "method": {"name": "small strains, starting from the crystal as relaxed in RPBE", "program": "our DFT code", "run_in": "RPBE", "as_run": ["Our DFT code strained the relaxed crystal, in RPBE."], "in_general": "The cell is strained slightly along each independent direction, its atoms are relaxed, and the elastic constants are read from the stresses, in the ground state's own method and magnetic order. The moduli are Hill's means for a dense polycrystal at 0 K. They say how a perfect crystal gives at first, and nothing of when it yields or breaks. Our DFT code, VASP or ABINIT gives the forces and stresses, and our own scripts fit the constants to them. Outside our DFT code they also relax the atoms, and they correct VASP's stress for its cutoff.", "caveats": ["Our PAW files hold the 4f electrons of Tm in the core, as those of a trivalent ion, so its 4f moments and levels are left out unless a method treats that shell by name."]}, "notes": ["Our DFT code strained the relaxed crystal, in RPBE."], "values": {"bulk_modulus_in_GPa": 42, "shear_modulus_in_GPa": 29, "Young's_modulus_in_GPa": 70}, "structure": {"cell": {"a": 3.61, "c": 5.615}, "sites": [["Tm", "2c", "1/3", "2/3", 0.25]], "relaxed_in": "RPBE", "starting_structure": "a measured one from the Crystallography Open Database"}, "notes_on_the_results": {"notes": ["Elastic constants in GPa (atoms relaxed under strains of about 2%, x along a and y in the plane of a and b): C₁₁ = 81.9, C₁₂ = 26.2, C₁₃ = 19.7, C₃₃ = 84.9, C₄₄ = 27.8.", "A polycrystal, by Hill's mean: bulk modulus 42.2 GPa, shear modulus 28.8 GPa, Young's modulus 70.4 GPa, Poisson's ratio 0.22."]}, "run_times": {"this_calculation": ["Our DFT code, RPBE relaxation in a fixed cell for the elastic constants, 2 runs (2 atoms, 7,935 k-points, 1 step): 4 s each on 4 vCPUs (AMD EPYC).", "Our DFT code, RPBE relaxation in a fixed cell for the elastic constants, 2 runs (2 atoms, 7,935 k-points, 3 steps): 14 to 24 s each on 16 vCPUs.", "Together these used 11 vCPU-minutes."]}}